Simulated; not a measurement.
{"material": "amorphous SiO₂/largely crystalline HfO₂ with an oxide layer of 50% W and 50% Yb, at 10.9×10¹⁴ cations/cm²", "family": "thinner and thicker dipole layers between amorphous silica and largely crystalline hafnia", "design": {"dopant": "Yb", "codopant": "W", "share": 50, "cations": 12}, "added_cations_1e14_per_cm2": {"W": 5.44, "Yb": 5.44}, "method": "Learned potentials made this structure. NEP89 quenched the two films, and PET-MAD relaxed them, and then, with every mass set to 25 u, melted the middle of the stack at 5000 K, held it at 3200 K for 4.5 ps, cooled it to 1400 K in 9 ps and then to 100 K, and relaxed it. r²SCAN in VASP at 420 eV (PAW, Γ point, dipole correction) then relaxed it for up to 12 steps, towards 0.12 eV/Å. Atoms tagged 0 stayed where the potentials put them, and those tagged 2 moved as one body. A threshold shift is the vacuum step of a blank, which is the same stack with a layer of HfO₂, less this stack's. The learned potential is poor for open 4f shells, so it melted Lu in place of Yb, and only the DFT relaxation tells the two apart. There Yb is trivalent, with its 4f electrons held in the core, so their levels are left out of the gap. Our DFT code has no PAW file of Eu, Gd or Yb with 4f in the core, so VASP calculated these cells. The undoped ones are our DFT code's. The blank's layer has as many cations as this one. What HSE06 adds to the blank is taken from a blank with eight. No cell was tested for whether bonds still join the silica to the hafnia.", "check_against_measurements": "At this dose the method failed its check. With La, Al and Y, mean shifts from the blank were 0.37 V off, where predicting no shift gives 0.29, though the three came out in the measured order. From the stack with no layer, which wasn't the check's zero, they were 0.20 V off. The measured values were interpolated or scaled from other doses, and the other elements and quantities are unchecked at this one. No measured shift was compared for W. No measured shift was compared for Yb.", "limits": "There is no silicon channel, gate metal or fixed charge, and the layer was put at the interface by hand. The potentials have no explicit long-range electrostatics. PET-MAD's energies favour large dipoles more than r²SCAN's do, so it probably exaggerates differences between layers. The slab's free faces can set its gap. The melt's height is fixed by an assumed volume for each oxide, which the added thickness mostly repeats.", "note": "This is one small glass. Its step scatters from glass to glass by 0.6 to 1.2 V, depending on the layer, so only the mean of many is a prediction. A state's shares are of its weight inside VASP's PAW spheres, and another division would give other shares.", "zero_of_the_shifts": "The blank only adds HfO₂ to HfO₂, which should shift nothing, yet its vacuum step lies 0.41 ± 0.05 V from that of the stack with no layer, for an unknown cause. So the zero of these shifts is unsure by about that much, and those from the blank were mostly more negative than the measured ones. This layer's mean shift is negative from the blank and positive from the stack with no layer, so the calculation doesn't show which way it moves a threshold.", "threshold_shift_of_all_cells_V": {"mean": -0.281, "standard_error": 0.092, "cells": 128, "mean_from_the_stack_with_no_layer": 0.129}, "r2SCAN": {"vacuum_step_hafnia_less_silica_eV": -0.582, "slab_gap_eV": 2.726, "highest_filled_state_shares": {"O": 0.95, "Si": 0.0, "Hf": 0.05, "W": 0.0, "Yb": 0.0}, "lowest_empty_state_shares": {"O": 0.22, "Si": 0.0, "Hf": 0.01, "W": 0.73, "Yb": 0.04}, "threshold_shift_V": -1.257, "largest_force_left_eV_per_angstrom": 0.972, "dopants": {"W": {"effective_coordination_number": 4.44, "oxygen_bond_angstrom": 1.842, "share_of_its_oxygens_on_Si": 0.04, "share_of_its_oxygens_on_Hf": 0.5}, "Yb": {"effective_coordination_number": 5.55, "oxygen_bond_angstrom": 2.206, "share_of_its_oxygens_on_Si": 0.12, "share_of_its_oxygens_on_Hf": 0.62}}, "Si_O_Si_bridges": 46, "oxygens_on_one_Si": 4, "O_O_bonds": 0}, "structure_from_the_learned_potentials": {"cell_angstrom": [10.5, 10.5, 32.0], "elements": "O O O O O Si Si O O O O O O O Si O O Si O O O Si Si Si Si O O Si O O O Si O Si O O O O O O O Si O O O Si O Si O O Si Si O O Si O Si O O Si Si O O O Si O Si O O Si O Si O O O O Hf Hf O Hf Hf O O O O O O O O Hf O O Hf Hf O Hf O Hf Hf O O O Hf O Hf Hf O Hf O Hf O O O O Hf O Hf Hf O Hf O Hf O Hf O O O O O O O O O O O O O O O Hf Hf Hf O O O O W Yb W O O O Yb W O O Yb Yb W O O O W Yb Yb O O W O O O O O O O O O O O O O O O", "tags": "000100001100000111100001011101001111100100100110101111101101001110011110211212212211111222212122211111211222112122121222111211122212112221212112111111111111111111111111111111111111111", "positions_angstrom": [[8.595, 2.858, 5.366], [7.49, 2.323, 7.677], [4.572, 2.184, 7.961], [4.307, 6.358, 12.323], [8.938, 7.068, 8.618], [7.246, 3.088, 6.268], [4.482, 1.883, 6.372], [7.182, 4.684, 6.55], [8.772, 1.236, 13.333], [4.427, 0.074, 9.727], [0.291, 10.341, 8.031], [3.583, 8.041, 5.915], [9.866, 8.601, 6.325], [5.073, 6.066, 6.479], [10.054, 2.414, 5.969], [9.943, 4.793, 11.702], [1.876, 5.45, 12.231], [4.283, 1.671, 9.49], [2.841, 2.072, 10.248], [5.875, 2.416, 5.688], [7.478, 7.368, 6.516], [3.532, 6.531, 6.519], [8.811, 2.454, 8.599], [4.43, 7.97, 12.071], [6.568, 6.095, 7.053], [8.866, 3.803, 9.455], [1.982, 9.281, 10.307], [3.676, 2.217, 11.699], [2.935, 6.519, 8.039], [3.424, 5.0, 10.137], [10.207, 0.818, 5.631], [3.209, 9.513, 6.502], [7.599, 2.95, 15.602], [0.681, 8.92, 11.154], [0.885, 9.875, 12.48], [1.734, 10.172, 14.739], [9.007, 1.155, 9.523], [2.65, 5.409, 5.705], [6.499, 6.269, 8.674], [5.114, 2.203, 10.818], [4.184, 0.282, 6.127], [2.167, 3.931, 6.246], [0.972, 5.697, 9.723], [8.343, 9.506, 8.144], [10.048, 2.59, 7.579], [7.656, 6.833, 9.676], [3.682, 3.664, 12.421], [9.527, 10.202, 9.041], [7.771, 5.687, 10.816], [0.786, 3.398, 5.543], [3.39, 5.129, 11.775], [2.373, 10.148, 13.258], [9.885, 9.407, 10.364], [4.215, 8.116, 10.451], [0.618, 5.827, 11.309], [2.064, 4.099, 7.88], [3.456, 9.294, 9.653], [3.29, 8.848, 12.88], [1.741, 9.798, 5.907], [8.581, 4.291, 10.962], [8.673, 8.107, 7.349], [3.147, 9.31, 8.105], [0.373, 7.407, 11.593], [5.849, 8.587, 12.506], [7.253, 9.1, 11.822], [3.262, 2.797, 5.841], [2.335, 5.307, 8.951], [7.328, 8.22, 10.436], [7.155, 0.23, 11.516], [7.548, 1.587, 12.355], [8.494, 8.861, 12.804], [0.245, 10.005, 6.441], [3.975, 2.773, 26.567], [10.361, 4.347, 21.012], [5.081, 2.823, 22.909], [1.534, 2.772, 26.627], [8.938, 0.966, 22.503], [2.683, 4.522, 26.202], [9.183, 8.022, 24.613], [3.704, 4.626, 19.248], [0.094, 6.271, 25.103], [9.224, 9.777, 26.563], [4.457, 2.635, 19.311], [10.407, 6.195, 22.92], [7.87, 2.736, 22.525], [2.598, 6.23, 22.649], [1.632, 8.033, 21.21], [9.223, 2.776, 26.566], [6.782, 2.774, 26.62], [2.682, 1.022, 26.201], [6.463, 1.024, 24.802], [0.882, 1.831, 16.324], [7.929, 4.524, 26.194], [1.127, 6.056, 21.227], [1.533, 9.77, 26.626], [0.096, 2.774, 25.097], [9.186, 1.03, 24.609], [6.269, 9.742, 21.282], [8.851, 4.586, 22.433], [2.884, 9.738, 19.516], [10.299, 1.21, 20.878], [9.738, 6.747, 20.466], [2.682, 8.021, 26.203], [4.906, 4.614, 20.931], [9.131, 0.582, 19.137], [5.344, 6.274, 25.093], [6.458, 4.524, 24.803], [7.93, 8.023, 26.195], [4.246, 5.255, 17.374], [3.695, 1.098, 22.596], [3.935, 1.024, 24.615], [2.018, 3.393, 18.49], [6.782, 6.274, 26.618], [3.976, 9.776, 26.572], [6.29, 6.288, 21.274], [3.934, 8.028, 24.616], [3.44, 8.131, 22.523], [7.932, 1.024, 26.192], [1.211, 1.023, 24.811], [0.098, 9.772, 25.096], [2.506, 2.744, 22.871], [3.734, 4.488, 22.59], [7.781, 6.328, 22.689], [5.345, 2.774, 25.094], [8.384, 9.555, 15.698], [7.701, 9.819, 22.67], [10.349, 2.692, 23.011], [1.209, 4.524, 24.816], [1.535, 6.271, 26.634], [3.978, 6.274, 26.57], [10.369, 9.896, 22.867], [6.783, 9.775, 26.621], [5.085, 6.244, 22.937], [7.651, 0.963, 17.714], [9.18, 4.53, 24.61], [3.931, 4.528, 24.613], [9.224, 6.273, 26.574], [5.022, 9.762, 22.979], [1.211, 8.018, 24.814], [1.142, 9.944, 20.751], [5.344, 9.775, 25.097], [1.059, 2.782, 21.424], [3.486, 0.922, 17.562], [6.46, 8.025, 24.804], [2.474, 1.347, 20.629], [2.312, 6.182, 19.255], [8.931, 7.66, 19.123], [9.646, 10.054, 13.962], [3.948, 0.85, 19.283], [7.459, 4.673, 20.877], [8.22, 9.284, 18.39], [7.359, 8.02, 20.636], [1.856, 10.239, 16.928], [7.102, 9.928, 16.861], [2.512, 9.973, 22.434], [7.77, 6.504, 18.387], [6.37, 2.832, 20.98], [9.075, 8.075, 22.392], [6.142, 2.211, 15.1], [6.198, 1.943, 13.27], [9.681, 9.23, 20.322], [7.653, 0.857, 20.616], [0.578, 3.133, 17.463], [1.541, 6.558, 17.389], [4.303, 8.215, 18.676], [2.699, 8.263, 17.15], [7.862, 3.033, 11.661], [6.15, 5.472, 17.585], [5.026, 0.941, 21.087], [2.392, 4.338, 20.953], [10.282, 7.576, 17.938], [0.428, 4.744, 16.694], [5.964, 8.548, 17.153], [5.379, 10.175, 19.078], [6.582, 3.91, 18.199], [9.722, 2.587, 18.501], [5.917, 0.479, 15.824], [0.516, 0.025, 18.582], [4.818, 3.21, 15.512], [6.693, 5.735, 15.983], [3.135, 1.016, 12.706], [5.337, 6.364, 19.233], [4.758, 8.162, 20.995]]}, "structure_after_r2SCAN": {"cell_angstrom": [10.5, 10.5, 32.0], "elements": "O O O O O Si Si O O O O O O O Si O O Si O O O Si Si Si Si O O Si O O O Si O Si O O O O O O O Si O O O Si O Si O O Si Si O O Si O Si O O Si Si O O O Si O Si O O Si O Si O O O O Hf Hf O Hf Hf O O O O O O O O Hf O O Hf Hf O Hf O Hf Hf O O O Hf O Hf Hf O Hf O Hf O O O O Hf O Hf Hf O Hf O Hf O Hf O O O O O O O O O O O O O O O Hf Hf Hf O O O O W Yb W O O O Yb W O O Yb Yb W O O O W Yb Yb O O W O O O O O O O O O O O O O O O", "tags": "000100001100000111100001011101001111100100100110101111101101001110011110211212212211111222212122211111211222112122121222111211122212112221212112111111111111111111111111111111111111111", "positions_angstrom": [[8.595, 2.858, 5.366], [7.49, 2.323, 7.677], [4.572, 2.184, 7.961], [4.372, 6.352, 12.309], [8.938, 7.068, 8.618], [7.246, 3.088, 6.268], [4.482, 1.883, 6.372], [7.182, 4.684, 6.55], [8.851, 1.201, 13.404], [4.472, 0.082, 9.7], [0.291, 10.341, 8.031], [3.583, 8.041, 5.915], [9.866, 8.601, 6.325], [5.073, 6.066, 6.479], [10.054, 2.414, 5.969], [9.968, 4.821, 11.694], [1.918, 5.477, 12.224], [4.33, 1.678, 9.488], [2.905, 2.103, 10.25], [5.875, 2.416, 5.688], [7.478, 7.368, 6.516], [3.532, 6.531, 6.519], [8.811, 2.454, 8.599], [4.495, 7.964, 12.059], [6.568, 6.095, 7.053], [8.85, 3.786, 9.48], [2.043, 9.298, 10.337], [3.762, 2.244, 11.688], [2.935, 6.519, 8.039], [3.435, 5.006, 10.128], [10.207, 0.818, 5.631], [3.209, 9.513, 6.502], [7.852, 3.426, 15.397], [0.738, 8.96, 11.185], [1.001, 9.876, 12.542], [2.044, 10.301, 14.779], [8.996, 1.15, 9.514], [2.65, 5.409, 5.705], [6.499, 6.269, 8.674], [5.192, 2.216, 10.801], [4.184, 0.282, 6.127], [2.167, 3.931, 6.246], [0.984, 5.718, 9.729], [8.343, 9.506, 8.144], [10.048, 2.59, 7.579], [7.664, 6.823, 9.687], [3.742, 3.683, 12.416], [9.527, 10.202, 9.041], [7.77, 5.671, 10.821], [0.786, 3.398, 5.543], [3.429, 5.141, 11.764], [2.526, 10.172, 13.263], [9.946, 9.466, 10.391], [4.278, 8.129, 10.441], [0.646, 5.856, 11.32], [2.064, 4.099, 7.88], [3.501, 9.303, 9.647], [3.363, 8.822, 12.886], [1.741, 9.798, 5.907], [8.598, 4.283, 10.994], [8.673, 8.107, 7.349], [3.147, 9.31, 8.105], [0.416, 7.44, 11.599], [5.906, 8.571, 12.523], [7.313, 9.09, 11.864], [3.262, 2.797, 5.841], [2.335, 5.307, 8.951], [7.392, 8.218, 10.466], [7.217, 0.224, 11.578], [7.614, 1.572, 12.442], [8.537, 8.852, 12.87], [0.245, 10.005, 6.441], [5.064, 3.222, 26.684], [11.462, 4.821, 21.143], [6.164, 3.222, 23.044], [2.622, 3.221, 26.744], [10.003, 1.418, 22.633], [3.772, 4.971, 26.319], [10.272, 8.47, 24.73], [4.915, 5.143, 19.327], [1.183, 6.72, 25.22], [10.312, 10.226, 26.68], [5.39, 3.074, 19.402], [11.499, 6.638, 23.041], [8.965, 3.174, 22.703], [3.696, 6.662, 22.72], [2.637, 8.505, 21.442], [10.312, 3.225, 26.682], [7.87, 3.223, 26.737], [3.77, 1.47, 26.318], [7.551, 1.473, 24.919], [1.987, 2.424, 16.325], [9.018, 4.972, 26.311], [2.23, 6.51, 21.309], [2.622, 10.219, 26.743], [1.185, 3.222, 25.214], [10.274, 1.479, 24.726], [7.336, 10.167, 21.454], [9.96, 5.035, 22.57], [3.842, 10.203, 19.765], [11.329, 1.672, 20.981], [10.783, 7.188, 20.593], [3.771, 8.469, 26.32], [6.018, 4.978, 21.08], [10.161, 1.059, 19.227], [6.433, 6.723, 25.21], [7.547, 4.973, 24.92], [9.018, 8.472, 26.312], [5.051, 6.412, 17.455], [4.781, 1.555, 22.72], [5.024, 1.473, 24.732], [3.152, 4.187, 18.373], [7.871, 6.723, 26.736], [5.064, 10.225, 26.69], [7.385, 6.669, 21.402], [5.022, 8.477, 24.733], [4.486, 8.596, 22.678], [9.021, 1.473, 26.31], [2.3, 1.472, 24.928], [1.186, 10.22, 25.213], [3.598, 3.217, 22.969], [4.81, 4.938, 22.695], [8.876, 6.732, 22.824], [6.434, 3.222, 25.211], [8.812, 9.871, 15.905], [8.784, 10.269, 22.815], [11.444, 3.141, 23.127], [2.298, 4.973, 24.933], [2.624, 6.72, 26.75], [5.067, 6.723, 26.686], [11.454, 10.358, 22.952], [7.872, 10.223, 26.738], [6.176, 6.665, 23.055], [8.603, 1.391, 17.854], [10.269, 4.979, 24.727], [5.02, 4.977, 24.73], [10.312, 6.722, 26.691], [6.105, 10.244, 23.131], [2.299, 8.467, 24.931], [2.16, 10.402, 21.045], [6.433, 10.224, 25.214], [2.134, 3.252, 21.54], [4.208, 1.378, 17.713], [7.549, 8.474, 24.921], [3.454, 1.821, 20.765], [3.43, 6.783, 19.461], [10.018, 8.132, 19.236], [9.756, 10.02, 14.006], [4.853, 1.311, 19.362], [8.56, 5.064, 21.014], [9.125, 9.723, 18.598], [8.388, 8.447, 20.86], [2.613, 10.69, 16.864], [7.773, 10.362, 17.268], [3.578, 10.448, 22.618], [8.755, 7.027, 18.467], [7.442, 3.226, 21.226], [10.124, 8.482, 22.517], [6.452, 2.479, 15.199], [6.295, 1.892, 13.408], [10.746, 9.682, 20.408], [8.685, 1.293, 20.777], [1.647, 3.708, 17.486], [2.775, 6.93, 17.469], [5.041, 8.558, 18.956], [3.542, 8.828, 17.315], [7.929, 3.022, 11.742], [7.027, 6.449, 17.559], [6.035, 1.318, 21.149], [3.509, 4.784, 20.993], [11.334, 7.952, 18.051], [1.316, 5.304, 16.731], [6.825, 8.735, 17.534], [6.322, 10.674, 18.964], [6.965, 4.768, 18.165], [10.86, 3.069, 18.597], [6.562, 0.89, 16.213], [1.36, 0.478, 18.487], [5.063, 3.412, 15.616], [7.59, 6.463, 15.936], [3.275, 1.005, 12.648], [6.274, 6.845, 19.532], [5.748, 8.715, 21.156]]}, "run_times": ["melt and quench of 2 cells with the learned potential PET-MAD, 64 runs (183 atoms): 2,363 to 5,221 s each on 4 vCPUs (AMD EPYC, Intel Xeon).", "r²SCAN relaxation in VASP, 128 runs (183 atoms): 1,918 to 6,652 s each on 16 vCPUs (AMD EPYC, Intel Xeon).", "HSE06 single point in VASP, 4 runs (183 atoms): 1,917 to 3,871 s each on 16 vCPUs (AMD EPYC)."]}